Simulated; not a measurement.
{"formula": "Pd3AgAu2", "space_group": "Cmmm", "property": "plasma frequency and Fermi velocity", "method": {"name": "r²SCAN", "program": "The DFT code and BoltzTraP2 26.3.1", "known_error": "In our tests on 28 metals, its plasma frequencies missed the measured ones by 13% in the median and were mostly too high, most of all in the magnets Fe and FeSn, at 1.7 and 2.6 times the measured."}, "notes": ["BoltzTraP2 interpolated the bands from 3292 irreducible k-points. The sums over the Fermi surface are at 300 K, without spin–orbit coupling. The plasma frequency is Drude's, unscreened. All electrons are taken to have one mean free path λ, which isn't calculated. Correlations that make electrons heavier are left out."], "structure": {"cell": {"a": 4.009, "b": 12.002, "c": 8.029}, "sites": [["Pd", "4k", 0, 0, 0.2492], ["Pd", "8n", 0, 0.3336, 0.2492], ["Ag", "4i", 0, 0.1671, 0], ["Au", "2b", 0.5, 0, 0], ["Au", "2c", 0.5, 0, 0.5], ["Au", "4j", 0, 0.1669, 0.5]], "relaxed_in": "r²SCAN", "starting_structure": "a calculated one from the Alexandria database"}, "values": {"plasma_frequency_eV": 6.01, "rms_fermi_velocity_1e5_m_per_s": 7.24, "resistivity_times_mean_free_path_1e-16_ohm_m2": 10.8, "lowest_plasma_frequency_eV": 5.63, "highest_plasma_frequency_eV": 6.23, "resistivity_times_mean_free_path_along_best_axis_1e-16_ohm_m2": 9.76, "resistivity_times_mean_free_path_along_worst_axis_1e-16_ohm_m2": 13.7}, "ground_state": {"method": "r²SCAN", "program": "dft", "energy_above_hull_meV_per_atom": 18, "magnetic_order": "none"}, "notes_on_the_results": {"notes": ["The plasma frequency is 6.23 eV along b, 6.16 along a and 5.63 along c, with a root mean square of 6.01. On their own k-mesh, these sums have 0.42 states per eV and atom at the Fermi level.", "The resistivity times λ is 9.76 × 10⁻¹⁶ Ω m² along b, 9.88 along a and 13.7 along c, with a harmonic mean of 10.8."]}, "run_times": {"this_property": ["r²SCAN single point with band energies, 14 runs (12 atoms, 240 k-points): from 14 s (bands at 659 k-points) to 41 s (bands at 320 k-points) on 16 vCPUs, summing to 6.0 min.", "BoltzTraP2, band interpolation and Boltzmann transport, 4 runs (12 atoms, 12 bands): from 13 s (81 irreducible k-points) to 30 s (1,224 irreducible k-points) on 4 vCPUs (AMD EPYC), summing to 76 s.", "BoltzTraP2, band interpolation and Boltzmann transport (12 atoms, 12 bands, 3,292 irreducible k-points): 45 s on 32 vCPUs (AMD EPYC).", "Together these used 2.1 vCPU-hours."]}}